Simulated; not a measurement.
{"material": "amorphous Hf₀.₇Mg₀.₃O₁.₄₆N₀.₁₆ on GaN", "family": "amorphous insulators on GaN and silicon carbide", "design": {"channel": "GaN", "host": "Hf", "guest": "Mg", "share": 0.3, "nitrogen": 0.1}, "what": "one periodic stack of amorphous Hf₀.₇Mg₀.₃O₁.₄₆N₀.₁₆ and GaN(0001), with two interfaces", "formula": "Ga120Hf30Mg13H18N128O70", "method": "Quenched from the melt with the learned potential PET-MAD, and partly relaxed in r²SCAN with the channel's inner planes held. The barriers use this stack's line-up, HSE06 edges for the channel, and dielectric-dependent PBE0 edges for the vibrating glass. The channel is two mirrored halves, whose backs are capped with hydrogen and face each other across a gap.", "check_against_measurements": {"summary": "Barriers for holes were compared with 18 photoemission values from three groups, mostly of simple oxides on GaN. A change of insulator within one group's values was 0.63 eV off, against 1.03 eV for predicting no change, but among the metal oxides alone it was hardly better than predicting no change. Barriers for electrons failed the same check (1.6 eV off, no better than no change), and oxynitrides, the interface's own dipole and the other properties are unchecked.", "properties": {"barrier for holes": {"bar": "missed, with an error in a change of 0.63 eV, where 0.5 was allowed and predicting no change gives 1.03", "least_change_taken_as_resolved": "0.65 eV"}}, "failed": {"barrier for electrons": "an error in a change of 1.63 eV, against a bar of 0.50 and 1.60 for predicting no change"}}, "known_limit": "Against 12 measured cases on GaN and SiC, ten of this method's conduction edges were within about 0.8 eV, as often high as low. MgO's was about 3 eV too low, and that of an oxide of Al and Ti 1.5 eV too high. So a change in the barrier for electrons between insulators was no better than predicting none.", "caveats": ["By our own rule, a cell is partly crystallised if its cations' strongest Bragg peak is over half a perfect crystal's. Glassy ones have 0.15 to 0.4 of it, and some lie between.", "The hybrid's gaps of these glasses can miss those of real films by about 2 eV either way. Silica's is 9.9 eV against a measured 8.9 (Afanas'ev and Stesmans, 2000), and MgO's barriers on GaN are 2.3 eV for holes and 0.1 for electrons, against a measured 1.2 and 2.8 (Supardan and colleagues, 2019)."], "against_photoemission": "This very pair wasn't compared. In the check's HfO₂ on GaN, the barrier for holes is 0.31 eV above the median of 2 series of measurements (whose values span 1.3 eV). Nitrogen moves the valence edge, and this design may miss by another amount.", "quench_ps": 13.8, "partly_crystallised": false, "strongest_bragg_peak_of_the_cations": 0.293, "barriers_ev": {"electrons": 1.689, "holes": 0.62}, "r2scan_gap_at_one_k_point_ev": 1.652, "largest_force_left_ev_angstrom": 0.118, "structure_from_learned_potential": {"lattice_angstrom": [[9.567, 5.524, 0.0], [-9.567, 5.524, 0.0], [0.0, 0.0, 44.473]], "sites_fractional": [["Ga", 0.003, 0.5028, 0.6312], ["Ga", 0.169, 0.8363, 0.6315], ["Ga", 0.0021, 0.0036, 0.6324], ["Ga", 0.1688, 0.3347, 0.6312], ["Ga", 0.3361, 0.668, 0.6311], ["Ga", 0.3318, 0.1658, 0.6298], ["Ga", 0.4992, 0.4963, 0.6316], ["Ga", 0.6672, 0.8333, 0.6312], ["Ga", 0.4985, 0.0023, 0.6312], ["Ga", 0.6683, 0.3354, 0.6292], ["Ga", 0.8338, 0.6676, 0.6301], ["Ga", 0.8333, 0.1652, 0.6294], ["N", 0.17, 0.6706, 0.6169], ["N", 0.3324, 0.9999, 0.6162], ["N", 0.1662, 0.1674, 0.6162], ["N", 0.3344, 0.5008, 0.6167], ["N", 0.5018, 0.8366, 0.6172], ["N", 0.4994, 0.3315, 0.6161], ["N", 0.6659, 0.6658, 0.617], ["N", 0.8341, 0.9986, 0.6165], ["N", 0.667, 0.1668, 0.6163], ["N", 0.8357, 0.502, 0.6159], ["N", 0.002, 0.8361, 0.6172], ["N", 0.0008, 0.3338, 0.6168], ["Ga", 0.1673, 0.6675, 0.5728], ["Ga", 0.3331, 0.9997, 0.5723], ["Ga", 0.1662, 0.1666, 0.5725], ["Ga", 0.3334, 0.5, 0.5727], ["Ga", 0.5003, 0.8338, 0.5729], ["Ga", 0.4998, 0.3333, 0.5723], ["Ga", 0.6664, 0.6664, 0.5727], ["Ga", 0.8337, 0.9994, 0.5725], ["Ga", 0.6665, 0.1664, 0.5723], ["Ga", 0.834, 0.5004, 0.5722], ["Ga", 0.0007, 0.8341, 0.5729], ["Ga", 0.0005, 0.3337, 0.5726], ["N", 0.0, 0.5, 0.5581], ["N", 0.1667, 0.8333, 0.5581], ["N", 0.0, 0.0, 0.5581], ["N", 0.1667, 0.3333, 0.5581], ["N", 0.3333, 0.6667, 0.5581], ["N", 0.3333, 0.1667, 0.5581], ["N", 0.5, 0.5, 0.5581], ["N", 0.6667, 0.8333, 0.5581], ["N", 0.5, 0.0, 0.5581], ["N", 0.6667, 0.3333, 0.5581], ["N", 0.8333, 0.6667, 0.5581], ["N", 0.8333, 0.1667, 0.5581], ["Ga", 0.0, 0.5, 0.5141], ["Ga", 0.1667, 0.8333, 0.5141], ["Ga", 0.0, 0.0, 0.5141], ["Ga", 0.1667, 0.3333, 0.5141], ["Ga", 0.3333, 0.6667, 0.5141], ["Ga", 0.3333, 0.1667, 0.5141], ["Ga", 0.5, 0.5, 0.5141], ["Ga", 0.6667, 0.8333, 0.5141], ["Ga", 0.5, 0.0, 0.5141], ["Ga", 0.6667, 0.3333, 0.5141], ["Ga", 0.8333, 0.6667, 0.5141], ["Ga", 0.8333, 0.1667, 0.5141], ["N", 0.1667, 0.6667, 0.4997], ["N", 0.3333, 1.0, 0.4997], ["N", 0.1667, 0.1667, 0.4997], ["N", 0.3333, 0.5, 0.4997], ["N", 0.5, 0.8333, 0.4997], ["N", 0.5, 0.3333, 0.4997], ["N", 0.6667, 0.6667, 0.4997], ["N", 0.8333, 1.0, 0.4997], ["N", 0.6667, 0.1667, 0.4997], ["N", 0.8333, 0.5, 0.4997], ["N", 0.0, 0.8333, 0.4997], ["N", 1.0, 0.3333, 0.4997], ["Ga", 0.1667, 0.6667, 0.4557], ["Ga", 0.3333, 1.0, 0.4557], ["Ga", 0.1667, 0.1667, 0.4557], ["Ga", 0.3333, 0.5, 0.4557], ["Ga", 0.5, 0.8333, 0.4557], ["Ga", 0.5, 0.3333, 0.4557], ["Ga", 0.6667, 0.6667, 0.4557], ["Ga", 0.8333, 1.0, 0.4557], ["Ga", 0.6667, 0.1667, 0.4557], ["Ga", 0.8333, 0.5, 0.4557], ["Ga", 0.0, 0.8333, 0.4557], ["Ga", 1.0, 0.3333, 0.4557], ["N", 0.0, 0.5, 0.4413], ["N", 0.1667, 0.8333, 0.4413], ["N", 0.0, 0.0, 0.4413], ["N", 0.1667, 0.3333, 0.4413], ["N", 0.3333, 0.6667, 0.4413], ["N", 0.3333, 0.1667, 0.4413], ["N", 0.5, 0.5, 0.4413], ["N", 0.6667, 0.8333, 0.4413], ["N", 0.5, 0.0, 0.4413], ["N", 0.6667, 0.3333, 0.4413], ["N", 0.8333, 0.6667, 0.4413], ["N", 0.8333, 0.1667, 0.4413], ["Ga", 0.0, 0.5, 0.3973], ["Ga", 0.1667, 0.8333, 0.3973], ["Ga", 0.0, 0.0, 0.3973], ["Ga", 0.1667, 0.3333, 0.3973], ["Ga", 0.3333, 0.6667, 0.3973], ["Ga", 0.3333, 0.1667, 0.3973], ["Ga", 0.5, 0.5, 0.3973], ["Ga", 0.6667, 0.8333, 0.3973], ["Ga", 0.5, 0.0, 0.3973], ["Ga", 0.6667, 0.3333, 0.3973], ["Ga", 0.8333, 0.6667, 0.3973], ["Ga", 0.8333, 0.1667, 0.3973], ["N", 0.1667, 0.6667, 0.3829], ["N", 0.3333, 1.0, 0.3829], ["N", 0.1667, 0.1667, 0.3829], ["N", 0.3333, 0.5, 0.3829], ["N", 0.5, 0.8333, 0.3829], ["N", 0.5, 0.3333, 0.3829], ["N", 0.6667, 0.6667, 0.3829], ["N", 0.8333, 1.0, 0.3829], ["N", 0.6667, 0.1667, 0.3829], ["N", 0.8333, 0.5, 0.3829], ["N", 0.0, 0.8333, 0.3829], ["N", 1.0, 0.3333, 0.3829], ["H", 0.3333, 1.0, 0.36], ["H", 0.1667, 0.1667, 0.36], ["H", 0.3333, 0.5, 0.36], ["H", 0.5, 0.8333, 0.36], ["H", 0.6667, 0.6667, 0.36], ["H", 0.6667, 0.1667, 0.36], ["H", 0.8333, 0.5, 0.36], ["H", 0.0, 0.8333, 0.36], ["H", 1.0, 0.3333, 0.36], ["Ga", 0.9986, 0.4982, 0.9997], ["Ga", 0.1679, 0.8359, 0.0007], ["Ga", 0.0001, 0.0029, 0.0006], ["Ga", 0.1687, 0.3398, 0.9994], ["Ga", 0.335, 0.6711, 0.9988], ["Ga", 0.3365, 0.1683, 0.0012], ["Ga", 0.502, 0.4987, 0.0014], ["Ga", 0.67, 0.8392, 0.004], ["Ga", 0.503, 0.0009, 0.0017], ["Ga", 0.6659, 0.3319, 0.9995], ["Ga", 0.8402, 0.6693, 0.0007], ["Ga", 0.8368, 0.1675, 0.002], ["N", 0.1653, 0.6669, 0.0137], ["N", 0.3343, 0.0014, 0.0152], ["N", 0.1699, 0.1714, 0.0138], ["N", 0.3369, 0.5042, 0.0137], ["N", 0.4997, 0.8329, 0.0154], ["N", 0.5019, 0.3331, 0.015], ["N", 0.6706, 0.6682, 0.0141], ["N", 0.8369, 0.0031, 0.0165], ["N", 0.6693, 0.1687, 0.0149], ["N", 0.8328, 0.4997, 0.0138], ["N", 0.0019, 0.8369, 0.0147], ["N", 0.003, 0.3357, 0.015], ["Ga", 0.1665, 0.6665, 0.058], ["Ga", 0.3333, 0.0001, 0.0588], ["Ga", 0.1672, 0.1677, 0.0581], ["Ga", 0.3335, 0.5007, 0.058], ["Ga", 0.499, 0.8328, 0.059], ["Ga", 0.5005, 0.333, 0.0588], ["Ga", 0.6675, 0.6665, 0.0586], ["Ga", 0.8345, 0.0009, 0.0596], ["Ga", 0.667, 0.1671, 0.0586], ["Ga", 0.8334, 0.4997, 0.0582], ["Ga", 0.0004, 0.834, 0.0586], ["Ga", 0.0009, 0.3339, 0.0586], ["N", 0.0, 0.5, 0.0728], ["N", 0.1667, 0.8333, 0.0728], ["N", 0.0, 0.0, 0.0728], ["N", 0.1667, 0.3333, 0.0728], ["N", 0.3333, 0.6667, 0.0728], ["N", 0.3333, 0.1667, 0.0728], ["N", 0.5, 0.5, 0.0728], ["N", 0.6667, 0.8333, 0.0728], ["N", 0.5, 0.0, 0.0728], ["N", 0.6667, 0.3333, 0.0728], ["N", 0.8333, 0.6667, 0.0728], ["N", 0.8333, 0.1667, 0.0728], ["Ga", 0.0, 0.5, 0.1168], ["Ga", 0.1667, 0.8333, 0.1168], ["Ga", 0.0, 0.0, 0.1168], ["Ga", 0.1667, 0.3333, 0.1168], ["Ga", 0.3333, 0.6667, 0.1168], ["Ga", 0.3333, 0.1667, 0.1168], ["Ga", 0.5, 0.5, 0.1168], ["Ga", 0.6667, 0.8333, 0.1168], ["Ga", 0.5, 0.0, 0.1168], ["Ga", 0.6667, 0.3333, 0.1168], ["Ga", 0.8333, 0.6667, 0.1168], ["Ga", 0.8333, 0.1667, 0.1168], ["N", 0.1667, 0.6667, 0.1312], ["N", 0.3333, 1.0, 0.1312], ["N", 0.1667, 0.1667, 0.1312], ["N", 0.3333, 0.5, 0.1312], ["N", 0.5, 0.8333, 0.1312], ["N", 0.5, 0.3333, 0.1312], ["N", 0.6667, 0.6667, 0.1312], ["N", 0.8333, 1.0, 0.1312], ["N", 0.6667, 0.1667, 0.1312], ["N", 0.8333, 0.5, 0.1312], ["N", 0.0, 0.8333, 0.1312], ["N", 1.0, 0.3333, 0.1312], ["Ga", 0.1667, 0.6667, 0.1752], ["Ga", 0.3333, 1.0, 0.1752], ["Ga", 0.1667, 0.1667, 0.1752], ["Ga", 0.3333, 0.5, 0.1752], ["Ga", 0.5, 0.8333, 0.1752], ["Ga", 0.5, 0.3333, 0.1752], ["Ga", 0.6667, 0.6667, 0.1752], ["Ga", 0.8333, 1.0, 0.1752], ["Ga", 0.6667, 0.1667, 0.1752], ["Ga", 0.8333, 0.5, 0.1752], ["Ga", 0.0, 0.8333, 0.1752], ["Ga", 1.0, 0.3333, 0.1752], ["N", 0.0, 0.5, 0.1896], ["N", 0.1667, 0.8333, 0.1896], ["N", 0.0, 0.0, 0.1896], ["N", 0.1667, 0.3333, 0.1896], ["N", 0.3333, 0.6667, 0.1896], ["N", 0.3333, 0.1667, 0.1896], ["N", 0.5, 0.5, 0.1896], ["N", 0.6667, 0.8333, 0.1896], ["N", 0.5, 0.0, 0.1896], ["N", 0.6667, 0.3333, 0.1896], ["N", 0.8333, 0.6667, 0.1896], ["N", 0.8333, 0.1667, 0.1896], ["Ga", 0.0, 0.5, 0.2336], ["Ga", 0.1667, 0.8333, 0.2336], ["Ga", 0.0, 0.0, 0.2336], ["Ga", 0.1667, 0.3333, 0.2336], ["Ga", 0.3333, 0.6667, 0.2336], ["Ga", 0.3333, 0.1667, 0.2336], ["Ga", 0.5, 0.5, 0.2336], ["Ga", 0.6667, 0.8333, 0.2336], ["Ga", 0.5, 0.0, 0.2336], ["Ga", 0.6667, 0.3333, 0.2336], ["Ga", 0.8333, 0.6667, 0.2336], ["Ga", 0.8333, 0.1667, 0.2336], ["N", 0.1667, 0.6667, 0.248], ["N", 0.3333, 1.0, 0.248], ["N", 0.1667, 0.1667, 0.248], ["N", 0.3333, 0.5, 0.248], ["N", 0.5, 0.8333, 0.248], ["N", 0.5, 0.3333, 0.248], ["N", 0.6667, 0.6667, 0.248], ["N", 0.8333, 1.0, 0.248], ["N", 0.6667, 0.1667, 0.248], ["N", 0.8333, 0.5, 0.248], ["N", 0.0, 0.8333, 0.248], ["N", 1.0, 0.3333, 0.248], ["H", 0.3333, 1.0, 0.2709], ["H", 0.1667, 0.1667, 0.2709], ["H", 0.3333, 0.5, 0.2709], ["H", 0.5, 0.8333, 0.2709], ["H", 0.6667, 0.6667, 0.2709], ["H", 0.6667, 0.1667, 0.2709], ["H", 0.8333, 0.5, 0.2709], ["H", 0.0, 0.8333, 0.2709], ["H", 1.0, 0.3333, 0.2709], ["O", 0.8889, 0.6567, 0.8887], ["O", 0.6387, 0.8031, 0.9083], ["O", 0.19, 0.4368, 0.7914], ["Hf", 0.2234, 0.8896, 0.8109], ["Hf", 0.6805, 0.6864, 0.9412], ["Hf", 0.0162, 0.7897, 0.9236], ["O", 0.4827, 0.4954, 0.7943], ["O", 0.6902, 0.8319, 0.7966], ["Hf", 0.1619, 0.558, 0.8216], ["O", 0.8533, 0.6683, 0.6723], ["N", 0.6989, 0.5171, 0.8417], ["O", 0.075, 0.9143, 0.7914], ["Hf", 0.494, 0.9465, 0.7566], ["Hf", 0.3484, 0.9979, 0.936], ["N", 0.1205, 0.6906, 0.7947], ["O", 0.8543, 0.2355, 0.7766], ["O", 0.844, 0.8472, 0.7249], ["Hf", 0.8251, 0.4718, 0.8652], ["Mg", 0.2301, 0.6885, 0.7585], ["O", 0.3439, 0.1744, 0.9582], ["O", 0.9965, 0.3822, 0.9039], ["O", 0.9843, 0.4713, 0.9584], ["O", 0.0091, 0.1432, 0.9075], ["N", 0.1694, 0.5141, 0.7314], ["Hf", 0.9992, 0.835, 0.698], ["O", 0.987, 0.172, 0.7202], ["O", 0.715, 0.37, 0.9029], ["Hf", 0.82, 0.302, 0.9321], ["Hf", 0.3539, 0.0237, 0.7029], ["Hf", 0.0487, 0.2903, 0.7596], ["O", 0.4965, 0.4872, 0.6726], ["O", 0.3229, 0.1623, 0.672], ["O", 0.7561, 0.6584, 0.7726], ["Mg", 0.2529, 0.7893, 0.8762], ["O", 0.1747, 0.35, 0.9571], ["O", 0.8348, 0.16, 0.9607], ["Hf", 0.523, 0.8268, 0.819], ["Hf", 0.9537, 0.6794, 0.7688], ["Hf", 0.1812, 0.1888, 0.7004], ["N", 0.4262, 0.7476, 0.7754], ["O", 0.4573, 0.1617, 0.9052], ["O", 0.9989, 0.0258, 0.9596], ["Hf", 0.6719, 0.7817, 0.7522], ["Mg", 0.6735, 0.1772, 0.6902], ["Hf", 0.586, 0.0978, 0.8778], ["O", 0.8678, 0.4832, 0.7748], ["O", 0.338, 0.9909, 0.7744], ["O", 0.5931, 0.3136, 0.7824], ["O", 0.866, 0.8458, 0.9133], ["O", 0.1495, 0.9945, 0.7241], ["N", 0.9999, 0.6746, 0.725], ["O", 0.8552, 0.6882, 0.9576], ["O", 0.8219, 0.1509, 0.672], ["Mg", 0.3963, 0.4931, 0.8768], ["Mg", 0.5026, 0.6487, 0.6897], ["O", 0.2121, 0.4256, 0.8507], ["O", 0.3269, 0.3013, 0.9078], ["Hf", 0.6634, 0.6401, 0.8139], ["O", 0.6056, 0.9698, 0.8513], ["O", 0.5877, 0.0177, 0.7958], ["O", 0.8408, 0.327, 0.7164], ["O", 0.178, 0.8499, 0.6753], ["Mg", 0.9983, 0.3299, 0.6922], ["Mg", 0.3474, 0.5261, 0.7581], ["O", 0.8429, 0.8231, 0.8404], ["Hf", 0.7346, 0.3046, 0.7554], ["Mg", 0.5743, 0.4604, 0.7579], ["Mg", 0.518, 0.3479, 0.6941], ["Hf", 0.1844, 0.6477, 0.6981], ["O", 0.537, 0.5, 0.9599], ["O", 0.4855, 0.989, 0.9611], ["O", 0.3232, 0.5952, 0.9017], ["O", 0.665, 0.9414, 0.7326], ["O", 0.2344, 0.2946, 0.7437], ["O", 0.5545, 0.6769, 0.8476], ["Hf", 0.7443, 0.7251, 0.8761], ["Mg", 0.7578, 0.1539, 0.8167], ["O", 0.4929, 0.033, 0.6723], ["Mg", 0.4568, 0.7776, 0.9218], ["O", 0.4127, 0.9137, 0.9017], ["O", 0.13, 0.6945, 0.9115], ["O", 0.5612, 0.1205, 0.7287], ["Hf", 0.2269, 0.1146, 0.7659], ["O", 0.9951, 0.4811, 0.8465], ["O", 0.3204, 0.8401, 0.7248], ["O", 0.1664, 0.8583, 0.9592], ["O", 0.4328, 0.1084, 0.8463], ["O", 0.3317, 0.2062, 0.8023], ["O", 0.1888, 0.91, 0.8553], ["O", 0.0631, 0.1416, 0.7839], ["O", 0.3239, 0.6729, 0.9577], ["Hf", 0.1663, 0.1837, 0.9366], ["O", 0.6986, 0.2651, 0.8456], ["O", 0.6742, 0.3427, 0.6712], ["O", 0.6018, 0.547, 0.9047], ["O", 0.4095, 0.336, 0.8534], ["O", 0.3169, 0.7454, 0.8382], ["Hf", 0.8238, 0.9915, 0.6968], ["O", 0.5258, 0.6028, 0.7338], ["Mg", 0.2839, 0.3449, 0.8182], ["Hf", 0.1626, 0.5402, 0.9291], ["Hf", 0.533, 0.3538, 0.9259], ["O", 0.16, 0.3196, 0.673], ["O", 0.3453, 0.668, 0.6731], ["Hf", 0.2812, 0.1228, 0.871], ["Mg", 0.9748, 0.015, 0.8211], ["O", 0.6606, 0.3221, 0.9575], ["O", 0.667, 0.8305, 0.6735], ["O", 0.3771, 0.2045, 0.7247], ["O", 0.1276, 0.1439, 0.8531], ["O", 0.676, 0.4322, 0.7261], ["O", 0.6854, 0.8498, 0.9624], ["Hf", 0.035, 0.2609, 0.8688], ["Hf", 0.8159, 0.009, 0.9285], ["N", 0.0132, 0.5089, 0.6734], ["Hf", 0.5333, 0.2985, 0.825], ["Hf", 0.8461, 0.5041, 0.6969], ["O", 0.1723, 0.9979, 0.9115], ["N", 0.7381, 0.1193, 0.9069], ["O", 0.9048, 0.1503, 0.8385], ["N", 0.0006, 0.0066, 0.6756]]}, "structure_after_r2scan": {"lattice_angstrom": [[9.567, 5.524, 0.0], [-9.567, 5.524, 0.0], [0.0, 0.0, 44.473]], "sites_fractional": [["Ga", 0.0009, 0.501, 0.6313], ["Ga", 0.1671, 0.8348, 0.6316], ["Ga", 0.0002, 0.0017, 0.6326], ["Ga", 0.1669, 0.3328, 0.6312], ["Ga", 0.3343, 0.6665, 0.6306], ["Ga", 0.3299, 0.1641, 0.6299], ["Ga", 0.4979, 0.4952, 0.6312], ["Ga", 0.6659, 0.8321, 0.631], ["Ga", 0.4968, 0.001, 0.6309], ["Ga", 0.667, 0.3341, 0.629], ["Ga", 0.8326, 0.6658, 0.6302], ["Ga", 0.8318, 0.1635, 0.6295], ["N", 0.1685, 0.6694, 0.6168], ["N", 0.3307, 0.9986, 0.616], ["N", 0.1647, 0.1659, 0.6162], ["N", 0.3326, 0.4991, 0.6165], ["N", 0.5004, 0.8355, 0.617], ["N", 0.4978, 0.3299, 0.616], ["N", 0.6652, 0.6649, 0.6168], ["N", 0.8328, 0.9975, 0.6164], ["N", 0.6659, 0.1656, 0.6162], ["N", 0.8341, 0.5007, 0.6158], ["N", 0.0004, 0.8344, 0.6172], ["N", 0.9993, 0.3321, 0.6167], ["Ga", 0.1671, 0.6674, 0.5729], ["Ga", 0.3329, 0.9996, 0.5725], ["Ga", 0.166, 0.1665, 0.5727], ["Ga", 0.3331, 0.4997, 0.5728], ["Ga", 0.5002, 0.8339, 0.5729], ["Ga", 0.4995, 0.3331, 0.5724], ["Ga", 0.6665, 0.6664, 0.5728], ["Ga", 0.8336, 0.9994, 0.5727], ["Ga", 0.6665, 0.1663, 0.5724], ["Ga", 0.8339, 0.5005, 0.5723], ["Ga", 0.0005, 0.834, 0.5731], ["Ga", 0.0003, 0.3335, 0.5728], ["N", 0.0, 0.5, 0.5581], ["N", 0.1667, 0.8333, 0.5581], ["N", 0.0, 0.0, 0.5581], ["N", 0.1667, 0.3333, 0.5581], ["N", 0.3333, 0.6667, 0.5581], ["N", 0.3333, 0.1667, 0.5581], ["N", 0.5, 0.5, 0.5581], ["N", 0.6667, 0.8333, 0.5581], ["N", 0.5, 0.0, 0.5581], ["N", 0.6667, 0.3333, 0.5581], ["N", 0.8333, 0.6667, 0.5581], ["N", 0.8333, 0.1667, 0.5581], ["Ga", 0.0, 0.5, 0.5141], ["Ga", 0.1667, 0.8333, 0.5141], ["Ga", 0.0, 0.0, 0.5141], ["Ga", 0.1667, 0.3333, 0.5141], ["Ga", 0.3333, 0.6667, 0.5141], ["Ga", 0.3333, 0.1667, 0.5141], ["Ga", 0.5, 0.5, 0.5141], ["Ga", 0.6667, 0.8333, 0.5141], ["Ga", 0.5, 0.0, 0.5141], ["Ga", 0.6667, 0.3333, 0.5141], ["Ga", 0.8333, 0.6667, 0.5141], ["Ga", 0.8333, 0.1667, 0.5141], ["N", 0.1667, 0.6667, 0.4997], ["N", 0.3333, 1.0, 0.4997], ["N", 0.1667, 0.1667, 0.4997], ["N", 0.3333, 0.5, 0.4997], ["N", 0.5, 0.8333, 0.4997], ["N", 0.5, 0.3333, 0.4997], ["N", 0.6667, 0.6667, 0.4997], ["N", 0.8333, 1.0, 0.4997], ["N", 0.6667, 0.1667, 0.4997], ["N", 0.8333, 0.5, 0.4997], ["N", 0.0, 0.8333, 0.4997], ["N", 1.0, 0.3333, 0.4997], ["Ga", 0.1667, 0.6667, 0.4557], ["Ga", 0.3333, 1.0, 0.4557], ["Ga", 0.1667, 0.1667, 0.4557], ["Ga", 0.3333, 0.5, 0.4557], ["Ga", 0.5, 0.8333, 0.4557], ["Ga", 0.5, 0.3333, 0.4557], ["Ga", 0.6667, 0.6667, 0.4557], ["Ga", 0.8333, 1.0, 0.4557], ["Ga", 0.6667, 0.1667, 0.4557], ["Ga", 0.8333, 0.5, 0.4557], ["Ga", 0.0, 0.8333, 0.4557], ["Ga", 1.0, 0.3333, 0.4557], ["N", 0.0, 0.5, 0.4413], ["N", 0.1667, 0.8333, 0.4413], ["N", 0.0, 0.0, 0.4413], ["N", 0.1667, 0.3333, 0.4413], ["N", 0.3333, 0.6667, 0.4413], ["N", 0.3333, 0.1667, 0.4413], ["N", 0.5, 0.5, 0.4413], ["N", 0.6667, 0.8333, 0.4413], ["N", 0.5, 0.0, 0.4413], ["N", 0.6667, 0.3333, 0.4413], ["N", 0.8333, 0.6667, 0.4413], ["N", 0.8333, 0.1667, 0.4413], ["Ga", 0.0, 0.5, 0.3973], ["Ga", 0.1667, 0.8333, 0.3973], ["Ga", 0.0, 0.0, 0.3973], ["Ga", 0.1667, 0.3333, 0.3973], ["Ga", 0.3333, 0.6667, 0.3973], ["Ga", 0.3333, 0.1667, 0.3973], ["Ga", 0.5, 0.5, 0.3973], ["Ga", 0.6667, 0.8333, 0.3973], ["Ga", 0.5, 0.0, 0.3973], ["Ga", 0.6667, 0.3333, 0.3973], ["Ga", 0.8333, 0.6667, 0.3973], ["Ga", 0.8333, 0.1667, 0.3973], ["N", 0.1667, 0.6667, 0.3829], ["N", 0.3333, 1.0, 0.3829], ["N", 0.1667, 0.1667, 0.3829], ["N", 0.3333, 0.5, 0.3829], ["N", 0.5, 0.8333, 0.3829], ["N", 0.5, 0.3333, 0.3829], ["N", 0.6667, 0.6667, 0.3829], ["N", 0.8333, 1.0, 0.3829], ["N", 0.6667, 0.1667, 0.3829], ["N", 0.8333, 0.5, 0.3829], ["N", 0.0, 0.8333, 0.3829], ["N", 1.0, 0.3333, 0.3829], ["H", 0.3333, 1.0, 0.36], ["H", 0.1667, 0.1667, 0.36], ["H", 0.3333, 0.5, 0.36], ["H", 0.5, 0.8333, 0.36], ["H", 0.6667, 0.6667, 0.36], ["H", 0.6667, 0.1667, 0.36], ["H", 0.8333, 0.5, 0.36], ["H", 0.0, 0.8333, 0.36], ["H", 1.0, 0.3333, 0.36], ["Ga", 0.9977, 0.497, 0.9993], ["Ga", 0.1666, 0.8347, 0.0003], ["Ga", 0.9991, 0.0016, 0.0002], ["Ga", 0.1678, 0.3385, 0.9988], ["Ga", 0.334, 0.6701, 0.9983], ["Ga", 0.3357, 0.167, 0.0006], ["Ga", 0.501, 0.4975, 0.0009], ["Ga", 0.6691, 0.8381, 0.0034], ["Ga", 0.5021, 0.0004, 0.0012], ["Ga", 0.6651, 0.331, 0.9991], ["Ga", 0.839, 0.6682, 0.0001], ["Ga", 0.8359, 0.1664, 0.0014], ["N", 0.1646, 0.666, 0.0136], ["N", 0.3334, 0.0005, 0.0149], ["N", 0.1691, 0.1704, 0.0135], ["N", 0.3361, 0.5032, 0.0134], ["N", 0.499, 0.8323, 0.0151], ["N", 0.5011, 0.3321, 0.0148], ["N", 0.6697, 0.6671, 0.0141], ["N", 0.8361, 0.0022, 0.0162], ["N", 0.6688, 0.1679, 0.0147], ["N", 0.8321, 0.4991, 0.0137], ["N", 0.0008, 0.8356, 0.0145], ["N", 0.0022, 0.3345, 0.0147], ["Ga", 0.1664, 0.6664, 0.0577], ["Ga", 0.3332, 0.0001, 0.0585], ["Ga", 0.1672, 0.1677, 0.0578], ["Ga", 0.3334, 0.5006, 0.0578], ["Ga", 0.4989, 0.8328, 0.0587], ["Ga", 0.5004, 0.3329, 0.0585], ["Ga", 0.6674, 0.6664, 0.0584], ["Ga", 0.8344, 0.0009, 0.0593], ["Ga", 0.667, 0.1671, 0.0584], ["Ga", 0.8332, 0.4996, 0.0579], ["Ga", 0.0002, 0.8339, 0.0584], ["Ga", 0.0008, 0.3338, 0.0583], ["N", 0.0, 0.5, 0.0728], ["N", 0.1667, 0.8333, 0.0728], ["N", 0.0, 0.0, 0.0728], ["N", 0.1667, 0.3333, 0.0728], ["N", 0.3333, 0.6667, 0.0728], ["N", 0.3333, 0.1667, 0.0728], ["N", 0.5, 0.5, 0.0728], ["N", 0.6667, 0.8333, 0.0728], ["N", 0.5, 0.0, 0.0728], ["N", 0.6667, 0.3333, 0.0728], ["N", 0.8333, 0.6667, 0.0728], ["N", 0.8333, 0.1667, 0.0728], ["Ga", 0.0, 0.5, 0.1168], ["Ga", 0.1667, 0.8333, 0.1168], ["Ga", 0.0, 0.0, 0.1168], ["Ga", 0.1667, 0.3333, 0.1168], ["Ga", 0.3333, 0.6667, 0.1168], ["Ga", 0.3333, 0.1667, 0.1168], ["Ga", 0.5, 0.5, 0.1168], ["Ga", 0.6667, 0.8333, 0.1168], ["Ga", 0.5, 0.0, 0.1168], ["Ga", 0.6667, 0.3333, 0.1168], ["Ga", 0.8333, 0.6667, 0.1168], ["Ga", 0.8333, 0.1667, 0.1168], ["N", 0.1667, 0.6667, 0.1312], ["N", 0.3333, 1.0, 0.1312], ["N", 0.1667, 0.1667, 0.1312], ["N", 0.3333, 0.5, 0.1312], ["N", 0.5, 0.8333, 0.1312], ["N", 0.5, 0.3333, 0.1312], ["N", 0.6667, 0.6667, 0.1312], ["N", 0.8333, 1.0, 0.1312], ["N", 0.6667, 0.1667, 0.1312], ["N", 0.8333, 0.5, 0.1312], ["N", 0.0, 0.8333, 0.1312], ["N", 1.0, 0.3333, 0.1312], ["Ga", 0.1667, 0.6667, 0.1752], ["Ga", 0.3333, 1.0, 0.1752], ["Ga", 0.1667, 0.1667, 0.1752], ["Ga", 0.3333, 0.5, 0.1752], ["Ga", 0.5, 0.8333, 0.1752], ["Ga", 0.5, 0.3333, 0.1752], ["Ga", 0.6667, 0.6667, 0.1752], ["Ga", 0.8333, 1.0, 0.1752], ["Ga", 0.6667, 0.1667, 0.1752], ["Ga", 0.8333, 0.5, 0.1752], ["Ga", 0.0, 0.8333, 0.1752], ["Ga", 1.0, 0.3333, 0.1752], ["N", 0.0, 0.5, 0.1896], ["N", 0.1667, 0.8333, 0.1896], ["N", 0.0, 0.0, 0.1896], ["N", 0.1667, 0.3333, 0.1896], ["N", 0.3333, 0.6667, 0.1896], ["N", 0.3333, 0.1667, 0.1896], ["N", 0.5, 0.5, 0.1896], ["N", 0.6667, 0.8333, 0.1896], ["N", 0.5, 0.0, 0.1896], ["N", 0.6667, 0.3333, 0.1896], ["N", 0.8333, 0.6667, 0.1896], ["N", 0.8333, 0.1667, 0.1896], ["Ga", 0.0, 0.5, 0.2336], ["Ga", 0.1667, 0.8333, 0.2336], ["Ga", 0.0, 0.0, 0.2336], ["Ga", 0.1667, 0.3333, 0.2336], ["Ga", 0.3333, 0.6667, 0.2336], ["Ga", 0.3333, 0.1667, 0.2336], ["Ga", 0.5, 0.5, 0.2336], ["Ga", 0.6667, 0.8333, 0.2336], ["Ga", 0.5, 0.0, 0.2336], ["Ga", 0.6667, 0.3333, 0.2336], ["Ga", 0.8333, 0.6667, 0.2336], ["Ga", 0.8333, 0.1667, 0.2336], ["N", 0.1667, 0.6667, 0.248], ["N", 0.3333, 1.0, 0.248], ["N", 0.1667, 0.1667, 0.248], ["N", 0.3333, 0.5, 0.248], ["N", 0.5, 0.8333, 0.248], ["N", 0.5, 0.3333, 0.248], ["N", 0.6667, 0.6667, 0.248], ["N", 0.8333, 1.0, 0.248], ["N", 0.6667, 0.1667, 0.248], ["N", 0.8333, 0.5, 0.248], ["N", 0.0, 0.8333, 0.248], ["N", 1.0, 0.3333, 0.248], ["H", 0.3333, 1.0, 0.2709], ["H", 0.1667, 0.1667, 0.2709], ["H", 0.3333, 0.5, 0.2709], ["H", 0.5, 0.8333, 0.2709], ["H", 0.6667, 0.6667, 0.2709], ["H", 0.6667, 0.1667, 0.2709], ["H", 0.8333, 0.5, 0.2709], ["H", 0.0, 0.8333, 0.2709], ["H", 1.0, 0.3333, 0.2709], ["O", 0.8866, 0.6514, 0.8883], ["O", 0.6344, 0.798, 0.9078], ["O", 0.1808, 0.4272, 0.791], ["Hf", 0.2206, 0.8828, 0.8107], ["Hf", 0.6765, 0.6825, 0.9404], ["Hf", 0.0116, 0.7864, 0.9235], ["O", 0.4762, 0.4856, 0.7945], ["O", 0.6832, 0.8238, 0.7963], ["Hf", 0.1572, 0.5509, 0.8214], ["O", 0.8516, 0.6649, 0.6721], ["N", 0.6992, 0.5118, 0.8408], ["O", 0.0706, 0.905, 0.7913], ["Hf", 0.4892, 0.9391, 0.7561], ["Hf", 0.3445, 0.993, 0.9354], ["N", 0.1164, 0.6834, 0.7943], ["O", 0.8436, 0.2234, 0.7767], ["O", 0.839, 0.8415, 0.7246], ["Hf", 0.8225, 0.4657, 0.8651], ["Mg", 0.2241, 0.682, 0.7578], ["O", 0.3415, 0.1714, 0.9577], ["O", 0.993, 0.3795, 0.9034], ["O", 0.9813, 0.4692, 0.9581], ["O", 0.006, 0.1396, 0.9072], ["N", 0.1673, 0.51, 0.73], ["Hf", 0.9958, 0.8314, 0.6984], ["O", 0.9811, 0.1673, 0.7203], ["O", 0.7088, 0.3627, 0.9025], ["Hf", 0.8164, 0.2985, 0.9317], ["Hf", 0.3522, 0.0218, 0.7031], ["Hf", 0.0374, 0.2742, 0.7609], ["O", 0.4953, 0.4865, 0.672], ["O", 0.3199, 0.1608, 0.6718], ["O", 0.749, 0.6498, 0.7723], ["Mg", 0.247, 0.7851, 0.8757], ["O", 0.1719, 0.3462, 0.9567], ["O", 0.8338, 0.1574, 0.9601], ["Hf", 0.5171, 0.8196, 0.8187], ["Hf", 0.9486, 0.6729, 0.769], ["Hf", 0.1769, 0.1841, 0.7005], ["N", 0.4197, 0.7405, 0.775], ["O", 0.4519, 0.1567, 0.9046], ["O", 0.9976, 0.0202, 0.9591], ["Hf", 0.6668, 0.7735, 0.7522], ["Mg", 0.6704, 0.1746, 0.6901], ["Hf", 0.5811, 0.092, 0.8774], ["O", 0.8641, 0.4764, 0.7738], ["O", 0.3314, 0.9842, 0.7735], ["O", 0.5879, 0.3072, 0.7822], ["O", 0.8615, 0.8402, 0.9125], ["O", 0.1483, 0.9918, 0.7237], ["N", 0.9957, 0.6706, 0.7249], ["O", 0.8511, 0.6842, 0.9572], ["O", 0.8179, 0.1462, 0.6718], ["Mg", 0.392, 0.4857, 0.8768], ["Mg", 0.4995, 0.6464, 0.6897], ["O", 0.2087, 0.4197, 0.8504], ["O", 0.322, 0.2966, 0.9072], ["Hf", 0.6571, 0.632, 0.8136], ["O", 0.6025, 0.967, 0.8506], ["O", 0.5781, 0.0084, 0.7957], ["O", 0.8355, 0.3215, 0.7163], ["O", 0.1747, 0.8478, 0.6747], ["Mg", 0.9983, 0.3297, 0.6934], ["Mg", 0.3362, 0.515, 0.7566], ["O", 0.8379, 0.8162, 0.8397], ["Hf", 0.7292, 0.2975, 0.7553], ["Mg", 0.5655, 0.4507, 0.7576], ["Mg", 0.5149, 0.3461, 0.6937], ["Hf", 0.182, 0.644, 0.6977], ["O", 0.5336, 0.4974, 0.9596], ["O", 0.4837, 0.99, 0.9607], ["O", 0.317, 0.5877, 0.9012], ["O", 0.6583, 0.9324, 0.7322], ["O", 0.2266, 0.2855, 0.744], ["O", 0.5494, 0.6693, 0.8475], ["Hf", 0.7415, 0.7186, 0.8753], ["Mg", 0.7483, 0.1437, 0.8173], ["O", 0.4895, 0.0318, 0.6717], ["Mg", 0.4513, 0.7707, 0.9205], ["O", 0.4076, 0.9083, 0.9011], ["O", 0.1273, 0.6919, 0.9113], ["O", 0.5559, 0.1142, 0.7283], ["Hf", 0.2225, 0.1063, 0.766], ["O", 0.9891, 0.4711, 0.8455], ["O", 0.3174, 0.8358, 0.7242], ["O", 0.1633, 0.8548, 0.959], ["O", 0.4274, 0.1006, 0.8456], ["O", 0.3259, 0.1985, 0.8023], ["O", 0.1829, 0.9047, 0.8549], ["O", 0.054, 0.1279, 0.7838], ["O", 0.3212, 0.6702, 0.9573], ["Hf", 0.1631, 0.1795, 0.9361], ["O", 0.6936, 0.2599, 0.8455], ["O", 0.6717, 0.3404, 0.6707], ["O", 0.5976, 0.5409, 0.9042], ["O", 0.4056, 0.3294, 0.853], ["O", 0.3105, 0.7406, 0.8376], ["Hf", 0.8191, 0.9877, 0.6972], ["O", 0.5198, 0.5964, 0.7334], ["Mg", 0.2807, 0.3389, 0.8182], ["Hf", 0.1584, 0.5368, 0.9287], ["Hf", 0.529, 0.3486, 0.9256], ["O", 0.156, 0.3144, 0.6727], ["O", 0.343, 0.6658, 0.6723], ["Hf", 0.2767, 0.1169, 0.8704], ["Mg", 0.972, 0.0077, 0.8215], ["O", 0.6578, 0.3188, 0.9574], ["O", 0.6647, 0.8281, 0.6729], ["O", 0.3759, 0.2035, 0.7244], ["O", 0.1241, 0.1398, 0.8528], ["O", 0.6703, 0.4264, 0.7258], ["O", 0.683, 0.8457, 0.9619], ["Hf", 0.0307, 0.2567, 0.8683], ["Hf", 0.8126, 0.0057, 0.928], ["N", 0.0089, 0.5049, 0.6732], ["Hf", 0.5296, 0.2927, 0.8248], ["Hf", 0.8425, 0.5006, 0.6975], ["O", 0.1682, 0.9941, 0.9112], ["N", 0.7359, 0.1163, 0.9063], ["O", 0.902, 0.1469, 0.8379], ["N", 0.9962, 0.0021, 0.6755]]}, "definitions": "The barrier for holes is the channel's valence edge less the insulator's, and that for electrons is the insulator's conduction edge less the channel's. By our own rule, the glass's valence edge passes over one filled level for every 20 anions, which in oxides usually puts it 0.2 to 0.7 eV under the highest, and with nitrogen can put it further. Its conduction edge passes over up to as many empty levels that are spread over fewer than ten atoms.", "run_times": ["r²SCAN and HSE06 on the channel's crystal (4 atoms): 11 s on 16 vCPUs (Intel Xeon).", "melt, quench and vibrations of the glass with PET-MAD, 6 runs (105 atoms): 1,005 to 2,029 s each on 4 vCPUs (AMD EPYC, Intel Xeon).", "r²SCAN relaxation of the glass in the DFT code, 6 runs (105 atoms): 197 to 789 s each on 16 vCPUs (Intel Xeon).", "levels of the glass in the DFT code, once with HSE06 and twice with dielectric-dependent PBE0, 6 runs (105 atoms): 624 to 1,485 s each on 16 vCPUs (Intel Xeon).", "melt and quench of the insulator on the channel with PET-MAD, 10 runs (289 atoms): 1,126 to 2,081 s each on 16 vCPUs (AMD EPYC).", "r²SCAN relaxation of the stack in the DFT code, 10 runs (379 atoms): 362 to 1,571 s each on 16 vCPUs (Intel Xeon)."]}